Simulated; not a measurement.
{"formula": "KAgZnCl5", "space_group": "C2/c", "property": "a calculation that gave no result", "of": {"calculation": "a fit to the energies of spin orders", "settings": {"transition": "Néel"}}, "method": {"name": "a fit to the energies of spin orders, for the crystal as relaxed in r²SCAN+rVV10", "program": "The DFT code for the ground state"}, "notes": ["The remaining notes are on the crystal's structure and ground state.", "r²SCAN+rVV10 can choose the wrong magnetic order, or give one to a crystal that really has none."], "caution": "The crystal's structure or ground state is in some doubt; see the notes after the results.", "structure": {"cell": {"a": 8.35, "b": 11.867, "c": 9.012, "beta": 112.25}, "sites": [["K", "4e", 0, 0.3372, 0.25], ["Ag", "4a", 0, 0, 0], ["Zn", "4e", 0, 0.6756, 0.25], ["Cl", "4e", 0, 0.0699, 0.25], ["Cl", "8f", 0.1129, 0.2238, 0.6051], ["Cl", "8f", 0.1863, 0.4436, 0.9394]], "relaxed_in": "r²SCAN+rVV10", "starting_structure": "a calculated one from the Alexandria database"}, "ground_state": {"method": "r²SCAN+rVV10", "program": "dft", "energy_above_hull_meV_per_atom": 32, "magnetic_order": "antiferromagnetic"}, "notes_on_the_results": {"notes": ["The calculation in r²SCAN+rVV10 gave no ordering temperature. The couplings were to be fitted to the energies of collinear orders. 16 runs were made, in cells of up to 32 atoms, of which 13 are left out, for moments that changed their sizes or directions. The k-meshes have 24 to 48 points. That leaves too few to fix the couplings, so there are no values. Spins that turn over or change size with their order don't follow a Heisenberg model.", "The remaining notes are on the crystal's structure and ground state.", "In r²SCAN+rVV10, a gap as narrow as this crystal's is often half the real one, or less."]}, "run_times": {"this_calculation": ["r²SCAN+rVV10 single point, 24 runs (spin-polarised): from 9 s to 74 s (both of those: 32 atoms, 24 k-points) on 16 vCPUs, summing to 13 min."]}}